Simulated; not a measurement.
{"formula": "CrPt12Al3", "space_group": "P4/mmm", "property": "Bader charges", "method": {"name": "r²SCAN, with Bader's analysis of the density", "program": "our DFT code", "known_error": "In our tests on over 100 crystals, our DFT code's and VASP's mean charges of an element differed by 0.01 e in the median, and by about 0.3 e at most, in perchlorates, where our DFT code's match a calculation with all the electrons."}, "notes": ["Sites are numbered by element in the order of the structure's list, and are given only where an element's atoms differ by 0.05 e or more.", "A Bader charge is not an oxidation state: in a salt it's usually smaller, and in an alloy it also counts how the atoms share the space.", "Our own script averages the atoms' charges, and gives any maximum of the density on a bond between two like atoms of a non-metal or metalloid to those atoms.", "Electrons between the atoms, as in an electride, count as an atom's unless the density has a maximum there.", "The values leave out spin–orbit coupling.", "The remaining notes are on the crystal's structure and ground state.", "r²SCAN puts the magnetic metals Cr, Fe and Co too low in energy beside many of their compounds, so one that has been made can seem unstable, most of all where that element is among its competing phases.", "A non-collinear magnetic order, of which none was calculated, may be lower.", "r²SCAN can give a metal moments that are too large, or that the real one lacks, and can choose the wrong order."], "caution": "The crystal's structure or ground state is in some doubt; see the notes after the results.", "structure": {"cell": {"a": 3.894, "c": 15.555}, "sites": [["Cr", "1a", 0, 0, 0], ["Pt", "1c", 0.5, 0.5, 0], ["Pt", "1d", 0.5, 0.5, 0.5], ["Pt", "2h", 0.5, 0.5, 0.2504], ["Pt", "4i", 0, 0.5, 0.1259], ["Pt", "4i", 0, 0.5, 0.3751], ["Al", "1b", 0, 0, 0.5], ["Al", "2g", 0, 0, 0.2516]], "relaxed_in": "r²SCAN", "starting_structure": "a calculated one from the Alexandria database"}, "values": {"mean_charges_e": {"Cr": 1.19, "Pt": -0.64, "Al": 2.17}, "charges_of_unlike_sites_e": {"Pt1": -0.41, "Pt2": -0.72, "Pt3": -0.71, "Pt4": -0.55, "Pt5": -0.73}, "mean_basin_volumes_Å3": {"Cr": 9.5, "Pt": 17.6, "Al": 5.1}}, "ground_state": {"method": "r²SCAN", "program": "our DFT code", "energy_above_hull_meV_per_atom": 16, "magnetic_order": "antiferromagnetic", "kind_of_order_is_decided_in_this_method": false}, "notes_on_the_results": {"notes": ["The remaining notes are on the crystal's structure and ground state.", "The magnetic order is undecided, since the lowest states are too close to rank with confidence."]}, "run_times": {"this_property": ["Our DFT code, r²SCAN single point with Bader charges (32 atoms, 576 k-points, spin-polarised): 4.4 min on 16 vCPUs (AMD EPYC)."]}}